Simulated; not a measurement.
{"formula": "Ca2Ag3Sn", "space_group": "Fmmm", "property": "optical response and colour of a metal", "method": {"name": "r²SCAN", "program": "dft", "known_error": "In our tests on 21 metals, its reflectance near 633 nm missed the measured one by 4 percentage points in the median, but by 19 to 28 in copper, TiN and AuAl₂, and in an earlier test by 38 in VN."}, "notes": ["The spectrum is that of independent particles, without local fields or spin–orbit coupling. The free electrons' damping isn't calculated, but taken as 0.1 eV. The transitions between bands are smeared by 0.1 eV, and their lifetimes, which would smooth peaks and dips, are left out.", "A reflectance is a flat surface's at normal incidence, and the colour is that of its mirror reflection in daylight. They and ε are means over polarisations. The film is free-standing and has that mean ε, and the sunlight is AM1.5G. The sphere is far smaller than the wavelength, and a value for a range is a mean over photon energy. The dip is the lowest clear local minimum from 390 to 750 nm, and its place is only rough.", "r²SCAN puts the filled d bands of Ag too high, so any transitions from them begin too low, in a true metal by some tenths of an eV.", "The lowest plasmon is taken as the first energy at which ε₁ rises through zero with an ε₂ under 2, or under 5 if that zero is sharp. The strongest peak of energy loss can lie far higher. Over 8 eV ε₁ often grazes zero, so the plasmon can be many eV wide, and another zero could have counted. Its energy hasn't been tested against measurement."], "structure": {"cell": {"a": 7.316, "b": 9.516, "c": 16.675}, "sites": [["Ca", "8f", 0.25, 0.25, 0.25], ["Ca", "8g", 0.2424, 0, 0], ["Ag", "8i", 0, 0, 0.1669], ["Ag", "16m", 0, 0.2488, 0.0822], ["Sn", "8i", 0, 0, 0.335]], "relaxed_in": "r²SCAN", "starting_structure": "a calculated one from the Alexandria database"}, "values": {"unscreened_plasma_energy_of_free_electrons_eV": 3.9, "least_unscreened_plasma_energy_over_polarisations_eV": 3.45, "polarisation_of_plasmon_and_onset": "along a", "lowest_plasmon_eV": 10.51, "interband_onset_eV": null, "reflectance_percent": {"450 nm": 63, "550 nm": 57, "633 nm": 57, "650 nm": 57}, "permittivity_at_633_nm": {"ε1": -6.6, "ε2": 12}, "dip_in_reflectance": {"wavelength_nm": 540, "reflectance_percent": 57}, "interband_ε2": {"0.5 eV": 60, "0.75 eV": 46, "1 eV": 38, "1.25 eV": 27, "1.5 eV": 17, "2 eV": 12, "3 eV": 4.8, "5 eV": 4.5}, "plasmonic_quality_−ε1/ε2_at_633_nm": 0.55, "colour_CIELAB": {"L*": 81, "a*": 1, "b*": -4, "C*": 4}, "sunlight_absorbed_by_an_opaque_piece_percent": 35, "daylight_through_a_10_nm_film_percent": 36, "width_of_hyperbolic_range_eV": 0.0, "absorption_of_a_small_sphere_in_water_um2_per_um3": {"400 to 700 nm": 29, "700 to 1350 nm": 6.9}, "mean_interband_ε2_from_800_to_2500_nm": 36}, "ground_state": {"method": "r²SCAN", "program": "dft", "energy_above_hull_meV_per_atom": 67, "magnetic_order": "none"}, "notes_on_the_results": {"notes": ["The free electrons' plasma energy is 3.90 eV (4.6 along a, 3.5 along b and 3.5 along c). The plasmon is given for light polarised along a, where the crystal conducts best. That polarisation's ε₁ first rises through zero at 1.82 eV, but with an ε₂ of 7.0 that is too damped to count as a plasmon. The lowest zero that is sharp, or has little loss, is the plasmon at 10.51 eV. By axis, the lowest plasmons are: none under 8 eV (a zero at 1.82 eV is too damped) along a, 3.79 eV (a zero at 0.58 eV is too damped) along b and 3.49 eV along c.", "Up to 8 eV, the mean ε₂ of the transitions between bands has a local peak of 6.4 at 4.4 eV. For light polarised along a, the ε₂ of the transitions between bands is already over 1 at 0.3 eV, the lowest energy that is looked at, so no onset is given. A clear window, in which it stays under 1 just above the plasmon, is looked for only where the plasmon lies under 5 eV.", "At 633 nm, by axis, ε is 1.5 + 9.3i along a, −12 + 15i along b and −9.5 + 12i along c. Depending on the polarisation, it reflects 38% along a, 68% along b and 66% along c, a contrast of 30 points.", "Between 0.5 and 5 eV, a small sphere of it in water absorbs with its most prominent peak at 3.36 eV, where its cross-section for each volume is 90 μm² per μm³ and ε is −3.1 + 3.0i for the polarisation that absorbs most. The sphere's plasmon needs ε₁ near −3.5 and a small ε₂.", "From 3.49 eV to 4.38 eV, ε₁ is negative for one polarisation and positive for another, and that is the widest of several such stretches. But to count as hyperbolic it has to be larger in size than ε₂ in both, and no such range is 0.05 eV wide. Within that stretch it comes nearest at 3.63 eV, where ε is −1.6 + 3.6i along a, −1.0 + 2.8i along b and 1.4 + 3.1i along c."]}, "run_times": {"this_property": ["r²SCAN single point with independent-particle optics (12 atoms, 245 k-points, 194 bands, k·p interpolation between the k-points): 3.5 min on 4 vCPUs (AMD EPYC)."]}}